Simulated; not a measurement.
{"formula": "Ca2MgCrN4", "space_group": "Pmn2_1", "property": "surface energy and band edges", "of": {"face": "(1 1 0)", "termination": "Mg, with CaN at 0.40 Å beneath it as cut"}, "method": {"name": "r²SCAN on a slab, with HSE06 for the band edges that are marked so", "program": "dft", "known_error": "In our tests on ten faces, ionisation energies were on average 0.4 eV off in HSE06 and 0.8 in r²SCAN, and up to 1.1 and 1.7 too low (MgO), and seven faces' affinities 0.3 and 0.4 eV off on average, and up to 0.9 and 1.2; the surface energy is untested."}, "notes": ["The band edges are the crystal's own, and leave out the face's states in the gap.", "The cut breaks 8.0 Ca–N (2.32 to 2.37 Å) and 4.0 Mg–N (2.18 Å) bonds per nm², for the two new faces together.", "The slab is bare and stoichiometric. A learned potential (PET-OMat) chose its cut and starting positions, from which r²SCAN relaxed it, with its middle held. A reconstruction may have been missed.", "The remaining notes are on the crystal's structure and ground state.", "The gap in r²SCAN is typically 20 to 30% too narrow, by our tests."], "caution": "Some of these results are doubtful; see the notes after them.", "structure": {"cell": {"a": 6.875, "b": 6.209, "c": 5.384}, "sites": [["Ca", "4b", 0.2487, 0.1888, 0], ["Mg", "2a", 0, 0.3427, 0.4864], ["Cr", "2a", 0, 0.6689, 0.9769], ["N", "2a", 0, 0.4212, 0.1163], ["N", "2a", 0, 0.6287, 0.6652], ["N", "4b", 0.2193, 0.8111, 0.0455]], "relaxed_in": "r²SCAN", "starting_structure": "a calculated one from the Alexandria database", "slab": {"atoms": 160, "thickness_A": 23.0, "surface_cell": {"a": 9.26, "b": 10.77, "gamma": 90.0}}}, "values": {"surface_energy_J_per_m2": 0.72, "ionisation_energy_eV": 2.67, "electron_affinity_eV": 0.87, "ionisation_energy_hse06_eV": 3.05, "electron_affinity_hse06_eV": 0.41, "gap_at_face_eV": 1.53, "empty_surface_states_below_conduction_bottom_eV": 0.27, "tensile_surface_stress_averaged_over_directions_N_per_m": 0.8, "outer_atoms_move_out_from_slab_middle_A": {"Mg": {"least": -0.81, "greatest": -0.61}}}, "ground_state": {"method": "r²SCAN", "program": "dft", "energy_above_hull_meV_per_atom": 106, "magnetic_order": "none"}, "notes_on_the_results": {"notes": ["Relaxing doubles the face's cell.", "It moves N atoms by up to 1.7 Å, so the values are of a face that has rearranged, and may no longer end as it was cut.", "The lowest of the face's empty states lies only 1.14 eV under the vacuum level, and so may reach well outside the face.", "The surface stress isn't converged with thickness: a thinner slab gives 0.6 N/m."]}, "run_times": {"this_property": ["The learned potential PET-OMat, first guess at the structure, which DFT may not use (16 atoms): 8 s on 4 vCPUs (Intel Xeon).", "The learned potential PET-OMat, screening and relaxations of candidate slabs, 3 runs (at most 128 atoms): from 2.0 min (1 face) to 18 min (12 faces) on 16 vCPUs (AMD EPYC), summing to 26 min.", "r²SCAN relaxation in a fixed cell, 5 runs (cell with vacuum): from 19 s (48 atoms, 9 k-points, 3 steps) to 3.4 min (160 atoms, 4 k-points, 6 steps) on 16 vCPUs (Intel Xeon), summing to 7.4 min.", "r²SCAN single point, 4 runs (cell with vacuum): from 66 s (96 atoms, 6 k-points) to 3.6 min (160 atoms, 6 k-points) on 16 vCPUs (Intel Xeon), summing to 7.3 min.", "r²SCAN single point, 6 runs: from 26 s (16 atoms, 48 k-points) to 82 s (48 atoms, 12 k-points, cell with vacuum) on 4 vCPUs (Intel Xeon), summing to 4.8 min.", "r²SCAN single point with band energies, 2 runs (cell with vacuum): 43 s (48 atoms, 12 k-points, bands at 22 k-points) and 6.6 min (160 atoms, 6 k-points, bands at 14 k-points) on 16 vCPUs (Intel Xeon).", "r²SCAN single point with band energies, 2 runs (16 atoms, bands at 1 k-point): 13 s (36 k-points) and 15 s (54 k-points) on 4 vCPUs (Intel Xeon).", "HSE06 single point with band energies (16 atoms, 54 k-points, bands at 2 k-points): 68 s on 16 vCPUs (AMD EPYC).", "HSE06 single point, 2 runs (cell with vacuum): 83 s (32 atoms, 6 k-points) and 5.9 min (96 atoms, 4 k-points) on 16 vCPUs (Intel Xeon).", "Together these used 15 vCPU-hours.", "These runs were for 3 cuts of its faces together."]}}